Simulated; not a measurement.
{"material": "β-Ga₂O₃/β-Al₀.₇₅In₀.₂₅GaO₃ on β-Al₀.₅In₀.₂₅Ga₁.₂₅O₃(001)", "family": "junctions of β-Ga₂O₃'s alloys", "design": {"substrate": "beta-Al0.5In0.25Ga1.25O3", "face": "001", "first": "beta-Ga2O3", "second": "beta-Al0.75In0.25GaO3"}, "junction": "β-Ga₂O₃/β-Al₀.₇₅In₀.₂₅GaO₃ on β-Al₀.₅In₀.₂₅Ga₁.₂₅O₃(001)", "structure": "β-gallia", "substrate": "β-Al₀.₅In₀.₂₅Ga₁.₂₅O₃", "face": "(001)", "method": {"program": "dft", "version": "0.2.0 for most permittivities and relaxations of superlattices", "settings": "PAW at 520 eV. Each layer is relaxed in r²SCAN as a strained bulk crystal. Its band edges are those of a dielectric-dependent hybrid, which is PBE0 with its share of exact exchange set once to the inverse of the layer's electronic permittivity in r²SCAN. r²SCAN adds the shifts from a finer k-mesh and from spin–orbit coupling. The potentials at the atoms of an r²SCAN superlattice line up the two layers, whose middles are held while the interfaces relax, and the barriers are the mean of its two interfaces'."}, "check_against_measurements": {"summary": "The barrier for electrons was compared with 10 measured junctions of β-(Al,Ga)₂O₃ on β-Ga₂O₃ (Bhuiyan et al., 2020, 2021 and 2023; Wakabayashi et al., 2018), each a valence offset from photoemission plus measured gaps, with up to 52% Al, which was rounded to eighths. Its mean error was 0.07 eV in a value and 0.12 eV in a change between two junctions, but nine of the ten come from one laboratory and are uncertain by 0.15 to 0.2 eV, and four are on (100), which isn't offered here since its calculated value depends by up to 0.2 eV on where the alloy's cell is cut. The barrier for holes, on which the type of alignment rests, failed its check, and the face's effect, alloys with In or more Al, other substrates and the gaps are unchecked.", "properties": {"barrier for electrons": {"bar": "met", "least_change_taken_as_resolved": "0.2 eV"}}, "failed": {"barrier for holes": "an error in a change of 0.133 eV, against a bar of 0.06 and 0.125 for predicting no change"}}, "warnings": "An alloy is one small ordered cell, the interfaces are undoped, and the atoms don't vibrate. Whether a layer could be grown, or would relax its strain, separate or take another structure, is untested.", "definitions": "The barrier for electrons is the second layer's conduction edge less the first's, and that for holes is the first's valence edge less the second's. Of the four methods, the last is the result, and the only one that the check against measurements speaks of. The substrate only sets the lattice in the plane. Strain is positive under tension, against a lattice that in an alloy is interpolated linearly between calculated ones.", "barriers_from_the_first_layer_into_the_second_eV": {"r²SCAN": {"electrons": 0.408, "holes": -0.131}, "HSE06": {"electrons": 0.354, "holes": -0.122}, "dielectric-dependent hybrid": {"electrons": 0.437, "holes": 0.028}, "that hybrid with spin–orbit coupling": {"electrons": 0.438, "holes": 0.028}}, "calculated_alignment": "between straddling and staggered, as one barrier is under 0.1 eV", "layers": [{"material": "β-Ga₂O₃", "is_an_ordered_model_of_an_alloy": false, "strains_along_the_cell_vectors_in_the_plane_percent": [0.57, 0.49], "principal_strains_in_the_plane_percent": [0.49, 0.57], "strain_along_the_growth_percent": -0.34, "mean_bonds_A": {"Ga–O": 2.003, "Ga–O in tetrahedra": 1.847}, "electronic_permittivity_r2scan": 3.78, "share_of_exact_exchange": 0.264, "orbitals_of_the_edges_r2scan": {"valence": {"O 2p": 0.986, "Ga 4p": 0.006, "Ga 3d": 0.007}, "conduction": {"O 2s": 0.317, "O 2p": 0.009, "Ga 4s": 0.663, "Ga 4p": 0.01}}, "gap_eV": {"r²SCAN": 2.966, "HSE06": 4.113, "dielectric-dependent hybrid": 4.971, "that hybrid with spin–orbit coupling": 4.972}, "structure_before_relaxing_A": {"symbols": ["O", "O", "O", "O", "O", "O", "O", "O", "O", "O", "O", "O", "Ga", "Ga", "Ga", "Ga", "Ga", "Ga", "Ga", "Ga"], "cell": [[12.324, 0.0, 0.0], [0.0, 3.054, 0.0], [-1.382215, 0.0, 5.623133]], "positions": [[1.881416, 0.0, 0.618545], [8.043416, 1.527, 0.618545], [5.757475, 0.0, 1.445145], [11.919475, 1.527, 1.445145], [9.58792, 0.0, 2.457309], [3.42592, 1.527, 2.457309], [1.353865, 0.0, 3.165824], [7.515865, 1.527, 3.165824], [5.18431, 0.0, 4.177988], [-0.97769, 1.527, 4.177988], [9.060369, 0.0, 5.004589], [2.898369, 1.527, 5.004589], [7.699825, 0.0, 1.765664], [1.537825, 1.527, 1.765664], [3.241961, 0.0, 3.85747], [9.403961, 1.527, 3.85747], [10.931486, 0.0, 1.152742], [4.769486, 1.527, 1.152742], [0.010299, 0.0, 4.470391], [6.172299, 1.527, 4.470391]]}, "structure_after_relaxing_A": {"symbols": ["O", "O", "O", "O", "O", "O", "O", "O", "O", "O", "O", "O", "Ga", "Ga", "Ga", "Ga", "Ga", "Ga", "Ga", "Ga"], "cell": [[12.324, 0.0, 0.0], [0.0, 3.054, 0.0], [-1.389085, 0.0, 5.621981]], "positions": [[1.8586, 0.0, 0.611073], [8.0206, 1.527, 0.611073], [5.762683, 0.0, 1.446001], [11.924683, 1.527, 1.446001], [9.578203, 0.0, 2.449321], [3.416203, 1.527, 2.449321], [1.356712, 0.0, 3.17266], [7.518712, 1.527, 3.17266], [5.172231, 0.0, 4.17598], [-0.989769, 1.527, 4.17598], [9.076315, 0.0, 5.010908], [2.914315, 1.527, 5.010908], [7.681995, 0.0, 1.765865], [1.519995, 1.527, 1.765865], [3.252919, 0.0, 3.856116], [9.414919, 1.527, 3.856116], [10.934348, 0.0, 1.162227], [4.772348, 1.527, 1.162227], [0.000567, 0.0, 4.459754], [6.162567, 1.527, 4.459754]]}}, {"material": "β-Al₀.₇₅In₀.₂₅GaO₃", "is_an_ordered_model_of_an_alloy": true, "strains_along_the_cell_vectors_in_the_plane_percent": [0.46, 0.56], "principal_strains_in_the_plane_percent": [0.46, 0.56], "strain_along_the_growth_percent": -0.1, "mean_bonds_A": {"In–O": 2.138, "Al–O": 1.957, "Ga–O in tetrahedra": 1.85}, "electronic_permittivity_r2scan": 3.5, "share_of_exact_exchange": 0.286, "orbitals_of_the_edges_r2scan": {"valence": {"O 2p": 0.983, "Ga 3d": 0.009}, "conduction": {"O 2s": 0.292, "O 2p": 0.07, "In 5s": 0.15, "Al 3s": 0.127, "Ga 4s": 0.347, "Ga 4p": 0.008}}, "gap_eV": {"r²SCAN": 3.243, "HSE06": 4.345, "dielectric-dependent hybrid": 5.436, "that hybrid with spin–orbit coupling": 5.437}, "structure_before_relaxing_A": {"symbols": ["O", "O", "O", "O", "O", "O", "O", "O", "O", "O", "O", "O", "In", "Al", "Al", "Al", "Ga", "Ga", "Ga", "Ga"], "cell": [[12.324, 0.0, 0.0], [0.0, 3.054, 0.0], [-1.33902, 0.0, 5.614967]], "positions": [[1.886168, 0.0, 0.617646], [8.048168, 1.527, 0.617646], [5.768576, 0.0, 1.443047], [11.930576, 1.527, 1.443047], [9.606796, 0.0, 2.453741], [3.444796, 1.527, 2.453741], [1.378184, 0.0, 3.161227], [7.540184, 1.527, 3.161227], [5.216404, 0.0, 4.171921], [-0.945596, 1.527, 4.171921], [9.098812, 0.0, 4.997321], [2.936812, 1.527, 4.997321], [7.713388, 0.0, 1.7631], [1.551388, 1.527, 1.7631], [3.271592, 0.0, 3.851867], [9.433592, 1.527, 3.851867], [10.940341, 0.0, 1.151068], [4.778341, 1.527, 1.151068], [0.044639, 0.0, 4.463899], [6.206639, 1.527, 4.463899]]}, "structure_after_relaxing_A": {"symbols": ["O", "O", "O", "O", "O", "O", "O", "O", "O", "O", "O", "O", "In", "Al", "Al", "Al", "Ga", "Ga", "Ga", "Ga"], "cell": [[12.324, 0.0, 0.0], [0.0, 3.054, 0.0], [-1.374363, 0.0, 5.626165]], "positions": [[1.855776, -0.0, 0.67997], [8.083857, 1.527, 0.447294], [5.581795, -0.0, 1.361409], [12.028536, 1.527, 1.502243], [9.729942, -0.0, 2.581663], [3.323462, 1.527, 2.436733], [1.375093, 0.0, 3.16791], [7.608089, 1.527, 3.328674], [5.064929, 0.0, 4.077952], [-0.949247, 1.527, 4.230729], [9.249756, 0.0, 5.051313], [2.895055, 1.527, 4.88673], [7.678147, -0.0, 1.784763], [1.521664, 1.527, 1.799783], [3.19321, -0.0, 3.786384], [9.522101, 1.527, 3.956152], [11.027956, 0.0, 1.223413], [4.595477, 1.527, 1.062703], [0.04501, -0.0, 4.509051], [6.065763, 1.527, 4.386784]]}}], "superlattice": {"thicknesses_A": {"β-Al₀.₇₅In₀.₂₅GaO₃": 14.1, "β-Ga₂O₃": 14.1}, "atoms_held": [1, 4, 7, 10, 13, 16, 19, 21, 23, 25, 26, 28, 31, 34, 37, 39, 41, 44, 46, 48, 51, 53, 54, 56, 58, 60, 63, 66, 69, 72, 75, 78, 80, 82, 85, 88, 91, 93, 95, 98], "structure_before_relaxing_A": {"symbols": ["O", "O", "O", "O", "O", "O", "O", "O", "O", "O", "O", "O", "O", "O", "O", "O", "O", "O", "O", "O", "O", "O", "O", "O", "O", "O", "O", "O", "O", "O", "In", "In", "In", "Al", "Al", "Al", "Al", "Al", "Al", "Al", "Ga", "Ga", "Ga", "Ga", "Ga", "Ga", "Ga", "Ga", "Ga", "Ga", "O", "O", "O", "O", "O", "O", "O", "O", "O", "O", "O", "O", "O", "O", "O", "O", "O", "O", "O", "O", "O", "O", "O", "O", "O", "O", "O", "O", "O", "O", "Ga", "Ga", "Ga", "Ga", "Ga", "Ga", "Ga", "Ga", "Ga", "Ga", "Ga", "Ga", "Ga", "Ga", "Ga", "Ga", "Ga", "Ga", "Ga", "Ga"], "cell": [[12.324, 0.0, 0.0], [0.0, 3.054, 0.0], [5.41538, 0.0, 28.120365]], "positions": [[1.855776, 0.0, 0.67997], [12.805413, 0.0, 6.306135], [11.43105, 0.0, 11.9323], [8.083857, 1.527, 0.447294], [6.709494, 1.527, 6.073459], [5.335131, 1.527, 11.699624], [5.581795, 0.0, 1.361409], [4.207432, 0.0, 6.987574], [2.833069, 0.0, 12.613739], [12.028536, 1.527, 1.502243], [10.654173, 1.527, 7.128408], [9.27981, 1.527, 12.754573], [9.729942, 0.0, 2.581663], [8.355579, 0.0, 8.207828], [6.981216, 0.0, 13.833993], [3.323462, 1.527, 2.436733], [1.949099, 1.527, 8.062898], [12.898736, 1.527, 13.689063], [1.375093, 0.0, 3.16791], [12.32473, 0.0, 8.794075], [7.608089, 1.527, 3.328674], [6.233726, 1.527, 8.954839], [5.064929, 0.0, 4.077952], [3.690566, 0.0, 9.704117], [11.374753, 1.527, 4.230729], [10.00039, 1.527, 9.856894], [9.249756, 0.0, 5.051313], [7.875393, 0.0, 10.677478], [2.895055, 1.527, 4.88673], [13.844692, 1.527, 10.512895], [7.678147, 0.0, 1.784763], [6.303784, 0.0, 7.410928], [4.929421, 0.0, 13.037093], [1.521664, 1.527, 1.799783], [12.471301, 1.527, 7.425948], [11.096938, 1.527, 13.052113], [3.19321, 0.0, 3.786384], [1.818847, 0.0, 9.412549], [9.522101, 1.527, 3.956152], [8.147738, 1.527, 9.582317], [11.027956, 0.0, 1.223413], [9.653593, 0.0, 6.849578], [8.27923, 0.0, 12.475743], [4.595477, 1.527, 1.062703], [3.221114, 1.527, 6.688868], [14.170751, 1.527, 12.315033], [12.36901, 0.0, 4.509051], [10.994647, 0.0, 10.135216], [6.065763, 1.527, 4.386784], [4.6914, 1.527, 10.012949], [10.05215, 0.0, 17.487476], [8.663065, 0.0, 23.109457], [3.89015, 1.527, 17.487476], [14.825065, 1.527, 23.109457], [13.956233, 0.0, 18.322404], [12.567148, 0.0, 23.944385], [7.794233, 1.527, 18.322404], [6.405148, 1.527, 23.944385], [5.447753, 0.0, 19.325724], [16.382668, 0.0, 24.947705], [11.609753, 1.527, 19.325724], [10.220668, 1.527, 24.947705], [10.939347, 0.0, 14.427082], [9.550262, 0.0, 20.049063], [8.161177, 0.0, 25.671044], [4.777347, 1.527, 14.427082], [15.712262, 1.527, 20.049063], [14.323177, 1.527, 25.671044], [14.754866, 0.0, 15.430402], [13.365781, 0.0, 21.052383], [11.976696, 0.0, 26.674364], [8.592866, 1.527, 15.430402], [7.203781, 1.527, 21.052383], [5.814696, 1.527, 26.674364], [6.33495, 0.0, 16.26533], [4.945865, 0.0, 21.887311], [15.88078, 0.0, 27.509292], [12.49695, 1.527, 16.26533], [11.107865, 1.527, 21.887311], [9.71878, 1.527, 27.509292], [15.875545, 0.0, 18.642268], [14.48646, 0.0, 24.264249], [9.713545, 1.527, 18.642268], [8.32446, 1.527, 24.264249], [12.835554, 0.0, 15.110538], [11.446469, 0.0, 20.732519], [10.057384, 0.0, 26.3545], [6.673554, 1.527, 15.110538], [5.284469, 1.527, 20.732519], [16.219384, 1.527, 26.3545], [6.803898, 0.0, 18.03863], [5.414813, 0.0, 23.660611], [12.965898, 1.527, 18.03863], [11.576813, 1.527, 23.660611], [9.583202, 0.0, 15.714176], [8.194117, 0.0, 21.336157], [6.805032, 0.0, 26.958138], [3.421202, 1.527, 15.714176], [14.356117, 1.527, 21.336157], [12.967032, 1.527, 26.958138]]}, "structure_after_relaxing_A": {"symbols": ["O", "O", "O", "O", "O", "O", "O", "O", "O", "O", "O", "O", "O", "O", "O", "O", "O", "O", "O", "O", "O", "O", "O", "O", "O", "O", "O", "O", "O", "O", "In", "In", "In", "Al", "Al", "Al", "Al", "Al", "Al", "Al", "Ga", "Ga", "Ga", "Ga", "Ga", "Ga", "Ga", "Ga", "Ga", "Ga", "O", "O", "O", "O", "O", "O", "O", "O", "O", "O", "O", "O", "O", "O", "O", "O", "O", "O", "O", "O", "O", "O", "O", "O", "O", "O", "O", "O", "O", "O", "Ga", "Ga", "Ga", "Ga", "Ga", "Ga", "Ga", "Ga", "Ga", "Ga", "Ga", "Ga", "Ga", "Ga", "Ga", "Ga", "Ga", "Ga", "Ga", "Ga"], "cell": [[12.324, 0.0, 0.0], [0.0, 3.054, 0.0], [5.41538, 0.0, 28.120365]], "positions": [[1.836563, 0.0, 0.687621], [12.805413, 0.0, 6.306135], [11.436262, 0.0, 11.922943], [8.155087, 1.527, 0.446434], [6.709494, 1.527, 6.073459], [5.315917, 1.527, 11.693154], [5.603682, 0.0, 1.392624], [4.207432, 0.0, 6.987574], [2.801101, 0.0, 12.609314], [12.019986, 1.527, 1.487892], [10.654173, 1.527, 7.128408], [9.279972, 1.527, 12.740213], [9.737007, 0.0, 2.594031], [8.355579, 0.0, 8.207828], [6.956053, 0.0, 13.757136], [3.318001, 1.527, 2.448828], [1.949099, 1.527, 8.062898], [12.893936, 1.527, 13.679089], [1.370956, 0.0, 3.168428], [12.32473, 0.0, 8.794075], [7.608327, 1.527, 3.324101], [6.233726, 1.527, 8.954839], [5.060315, 0.0, 4.085632], [3.690566, 0.0, 9.704117], [11.376283, 1.527, 4.231211], [10.00039, 1.527, 9.856894], [9.249756, 0.0, 5.051313], [7.871437, 0.0, 10.662656], [2.895055, 1.527, 4.88673], [13.838753, 1.527, 10.504986], [7.701517, 0.0, 1.772119], [6.303784, 0.0, 7.410928], [4.880575, 0.0, 13.018446], [1.514709, 1.527, 1.800251], [12.471301, 1.527, 7.425948], [11.098381, 1.527, 13.041075], [3.18908, 0.0, 3.793154], [1.818847, 0.0, 9.412549], [9.521082, 1.527, 3.958262], [8.147738, 1.527, 9.582317], [11.017689, 0.0, 1.225447], [9.653593, 0.0, 6.849578], [8.285942, 0.0, 12.447388], [4.617645, 1.527, 1.113829], [3.221114, 1.527, 6.688868], [14.155559, 1.527, 12.305595], [12.36901, 0.0, 4.509051], [10.99607, 0.0, 10.128003], [6.065763, 1.527, 4.386784], [4.689649, 1.527, 10.003991], [10.077937, 0.0, 17.500343], [8.663065, 0.0, 23.109457], [3.8756, 1.527, 17.496635], [14.825065, 1.527, 23.109457], [13.956233, 0.0, 18.322404], [12.573059, 0.0, 23.953041], [7.794233, 1.527, 18.322404], [6.399554, 1.527, 23.929888], [5.447753, 0.0, 19.325724], [16.39788, 0.0, 24.96667], [11.609753, 1.527, 19.325724], [10.20974, 1.527, 24.929838], [10.923284, 0.0, 14.393212], [9.550262, 0.0, 20.049063], [8.138538, 0.0, 25.656417], [4.788375, 1.527, 14.550386], [15.712262, 1.527, 20.049063], [14.347443, 1.527, 25.657554], [14.725933, 0.0, 15.398031], [13.365781, 0.0, 21.052383], [11.931777, 0.0, 26.653965], [8.636128, 1.527, 15.476862], [7.203781, 1.527, 21.052383], [5.853923, 1.527, 26.693054], [6.368717, 0.0, 16.287159], [4.945865, 0.0, 21.887311], [15.965192, 0.0, 27.55941], [12.491459, 1.527, 16.256923], [11.107865, 1.527, 21.887311], [9.628958, 1.527, 27.457169], [15.875545, 0.0, 18.642268], [14.51075, 0.0, 24.265551], [9.713545, 1.527, 18.642268], [8.305076, 1.527, 24.259397], [12.801638, 0.0, 15.088855], [11.446469, 0.0, 20.732519], [10.021097, 0.0, 26.317924], [6.736346, 1.527, 15.155892], [5.284469, 1.527, 20.732519], [16.252404, 1.527, 26.395631], [6.811661, 0.0, 18.056775], [5.414813, 0.0, 23.660611], [12.95888, 1.527, 18.036782], [11.576813, 1.527, 23.660611], [9.619857, 0.0, 15.725502], [8.194117, 0.0, 21.336157], [6.832937, 0.0, 27.011494], [3.369449, 1.527, 15.74694], [14.356117, 1.527, 21.336157], [12.940846, 1.527, 26.867444]]}}, "run_times": ["r²SCAN relaxation of a strained layer in the DFT code, 2 runs (20 atoms): 35 to 127 s each on 16 vCPUs (AMD EPYC, Intel Xeon).", "r²SCAN bands and permittivity of a strained layer in the DFT code, 2 runs (20 atoms): 74 to 135 s each on 16 vCPUs (AMD EPYC, Intel Xeon).", "r²SCAN, HSE06, dielectric-dependent hybrid and spin–orbit levels of a strained layer in the DFT code, 2 runs (20 atoms): 64 to 327 s each on 16 vCPUs (AMD EPYC, Intel Xeon).", "r²SCAN relaxation of the superlattice (100 atoms): 281 s on 16 vCPUs (Intel Xeon)."]}